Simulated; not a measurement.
{"formula": "NiV(BO3)2", "space_group": "P-1", "property": "effective masses", "method": {"name": "r²SCAN+U without spin–orbit coupling or phonons, as the bare bands' conductivity masses, averaged over each edge's carriers at 300 K", "program": "The DFT code and BoltzTraP2 26.3.1", "known_error": "We have no test on magnets or on bands as narrow as its electrons' and holes', whose masses depend strongly on the functional and the U, and whose real carriers often hop as small polarons."}, "notes": ["A carrier's mass is the harmonic mean over directions.", "The distance to the next band is the least at one k-point, among the states within 0.1 eV of the edge.", "The moments are held in their order, which a real crystal may have lost at 300 K. Another order, even of nearly the same energy, can halve or double a heavy mass.", "These masses can depend strongly on the U, and with the same U two codes differed by a quarter in one of our tests. Real carriers in such a crystal may hop as small polarons, which are left out.", "The remaining notes are on the crystal's structure and ground state.", "The crystal's structure is within 0.1 Å of space group R-3.", "In our tests on oxides, the gap in r²SCAN with a U missed measured ones by 0.5 eV on average, and was about as often too wide as too narrow.", "r²SCAN+U can choose the wrong magnetic order, or give one to a crystal that really has none.", "With a U, an order of the d orbitals can distort a crystal far more than it really does."], "caution": "Some of these results are doubtful; see the notes after them.", "structure": {"cell": {"a": 4.584, "b": 4.596, "c": 5.466, "alpha": 90.48, "beta": 114.58, "gamma": 119.59}, "sites": [["Ni", "1a", 0, 0, 0], ["V", "1g", 0, 0.5, 0.5], ["B", "2i", 0.4928, 0.2448, 0.7405], ["O", "2i", 0.1996, 0.466, 0.2607], ["O", "2i", 0.203, 0.2643, 0.7402], ["O", "2i", 0.4806, 0.9405, 0.742]], "relaxed_in": "r²SCAN+U (U = 2.4 eV on Ni and 1 eV on V)", "starting_structure": "a calculated one from the Open Quantum Materials Database"}, "values": {"electron_mass_mₑ": 16, "electron_masses_by_direction_mₑ": {"at 11° from the normal to the ac plane": 11, "at 10° from c": 16, "at 21° from a": 26}, "electron_density_of_states_mass_mₑ": 21, "effective_density_of_conduction_states_at_300_K_per_cm3": 2.4e+21, "distance_to_the_next_conduction_band_of_its_spin_eV": 0.13, "hole_mass_mₑ": 11, "hole_masses_by_direction_mₑ": {"at 13° from b": 5.9, "at 3° from [10−1]": 13, "at 26° from the normal to the bc plane": 28}, "hole_density_of_states_mass_mₑ": 12, "effective_density_of_valence_states_at_300_K_per_cm3": 1.1e+21, "distance_to_the_next_valence_band_of_its_spin_eV": 0.51}, "ground_state": {"method": "r²SCAN+U", "program": "dft", "energy_above_hull_meV_per_atom": 14, "magnetic_order": "antiferromagnetic"}, "notes_on_the_results": {"notes": ["The gap of these bands, 1.33 eV, is well under HSE06's, 2.85, but HSE06 can overstate the gaps of such compounds, so either may be the nearer.", "The magnetic cell is twice as large as the crystal's primitive cell. That folds the bands, so the next band can be the same one, brought from another wavevector.", "The remaining notes are on the crystal's structure and ground state.", "The crystal's relaxation began in space group R-3 with 10 atoms in the primitive cell, and didn't keep that symmetry."]}, "run_times": {"this_property": ["r²SCAN+U single point with band energies, 5 runs (20 atoms, 240 k-points, spin-polarised): from 18 s (bands at 2 k-points) to 42 s (bands at 320 k-points) on 16 vCPUs (AMD EPYC), summing to 2.7 min.", "BoltzTraP2, band interpolation and Boltzmann transport (20 atoms, 6 bands, 433 irreducible k-points): 6 s on 4 vCPUs (AMD EPYC).", "Together these used 44 vCPU-minutes."]}}